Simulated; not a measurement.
{"formula": "CeMgPd", "space_group": "P-62m", "property": "relaxed structure and formation energy", "method": {"name": "r²SCAN", "program": "dft", "known_error": "On alloys and other crystals with few anions or none in our tests, it missed measured formation enthalpies by 0.05 eV per atom and volumes by 1.5% on average."}, "notes": ["A learned potential took the relaxation's first steps, and DFT finished it. No distortion of lower symmetry was looked for, except any that an order of spins or orbitals brings, so the crystal may be unstable against one.", "The hull is built from a list of measured and predicted phases of these elements, in the same method. Most of those were relaxed by a learned potential and then loosely by DFT, which in a few left the potential's cell as it was.", "In our tests the cohesive energies of 22 transition metals missed by 0.4 eV per atom on average, and a compound carries its elements' errors in proportion.", "The states at the Fermi level are averaged over about 0.1 eV.", "A label such as Pd1 counts that element's sites, in the structure's order.", "r²SCAN leaves the 4f electron of trivalent Ce at the Fermi level, which can make an insulator a metal. A partly filled 4f shell has several states in r²SCAN, and a calculation can end in one that is up to 0.1 eV per atom above the lowest.", "r²SCAN can give a metal moments that are too large, or that the real one lacks, and can choose the wrong order.", "The moment on Ce is the spin alone, without the orbital moment, which opposes the spin and is usually larger."], "caution": "Some of these results are doubtful; see the notes after them.", "structure": {"cell": {"a": 7.712, "c": 4.069}, "sites": [["Ce", "3f", 0.4179, 0, 0], ["Mg", "3g", 0.7646, 0, 0.5], ["Pd", "1a", 0, 0, 0], ["Pd", "2d", "1/3", "2/3", 0.5]], "relaxed_in": "r²SCAN", "before_relaxation": {"source": "a measured one from the Crystallography Open Database", "space_group": "P-62m", "cell": {"a": 7.673, "c": 4.104}, "sites": [["Ce", "3f", 0.4164, 0, 0], ["Mg", "3g", 0.7625, 0, 0.5], ["Pd", "1a", 0, 0, 0], ["Pd", "2d", "1/3", "2/3", 0.5]]}}, "values": {"formation_energy_eV_per_atom": -0.602, "energy_above_hull_meV_per_atom": 0, "cohesive_energy_eV_per_atom": 3.86, "band_gap_eV": 0.0, "states_at_fermi_level_per_eV_per_atom": 0.94, "unenhanced_sommerfeld_coefficient_mJ_per_K2_per_mol_of_atoms": 2.22, "density_g_per_cm3": 6.44, "volume_Å3_per_atom": 23.29, "magnetic_order": "ferromagnetic", "kind_of_order_is_decided_in_this_method": false, "net_moment_μB_per_formula_unit": 1.25, "dimensions_of_bonding": 3, "is_polar": false, "nearest_neighbours_Å": {"Mg–Pd": 2.73, "Ce–Pd": 3.08}, "neighbours": {"Ce": "5 Pd (4 at 3.08 and 1 at 3.22 Å) and 6 Mg (2 at 3.36 and 4 at 3.46 Å)", "Mg": "4 Pd (2 at 2.73 and 2 at 3.02 Å), 2 Mg at 3.14 Å and 6 Ce (2 at 3.36 and 4 at 3.46 Å)", "Pd1": "6 Mg at 2.73 Å and 3 Ce at 3.22 Å", "Pd2": "3 Mg at 3.02 Å and 6 Ce at 3.08 Å"}, "lowest_mixture_of_other_formulas": [{"formula": "Ce2MgPd2", "space_group": "P4/mbm", "share_of_atoms": 0.556, "formation_energy_eV_per_atom": -0.666, "structure_is_by_analogy": true}, {"formula": "CeMg2Pd", "space_group": "Cmcm", "share_of_atoms": 0.444, "formation_energy_eV_per_atom": -0.485, "structure_is_by_analogy": true}], "energy_above_that_mixture_meV_per_atom": -17}, "measured": ["Measured at an unlisted temperature: a = 7.673 Å and c = 4.104 Å (Gibson et al., Journal of Physics: Condensed Matter 14, 5173, 2002; COD 1534570). The relaxed volume is 0.2% larger. In the measured cell, the relaxed fractional coordinates put every atom within 0.02 Å of its measured place.", "Measured: volume 23.25 Å³/atom (diffraction)."], "notes_on_the_results": {"notes": ["The formation energy is relative to fcc Ce, hcp Mg and fcc Pd (ferromagnetic in r²SCAN, unlike the real metal; the moments lower it by about 10 meV per atom).", "Another structure of this formula, one built by analogy with a form of CePdZn, in space group Pnma, lies 11 meV per atom above the crystal.", "The relaxed crystal is itself among the listed phases, one from the Materials Project, and the Materials Project or the COD lists a sample in its space group.", "The magnetic order is undecided, since the runs disagree on how the lowest states rank.", "The magnetic order is in doubt, since the runs that ranked the orders may have filled the orbitals differently.", "An earlier run with moments ended about 33 meV per atom below the ground state that is given, in a state of the electrons that the final runs didn't find again. So the crystal's energy is probably too high by about that, and the differences between its magnetic orders are in doubt."]}, "run_times": {"relaxation_and_ground_state": ["r²SCAN single point, 6 runs (9 atoms): from 49 s (250 k-points, light settings) to 12 min (250 k-points, spin-polarised, light settings) on 4 vCPUs, summing to 31 min.", "r²SCAN single point, 9 runs (18 atoms, spin-polarised): from 44 s (5×5×5 k-mesh, light settings) to 44 min (240 k-points) on 16 vCPUs (AMD EPYC), summing to 2.5 h.", "r²SCAN relaxation (9 atoms, 225 k-points, spin-polarised, 7 steps): 2.8 min on 16 vCPUs (AMD EPYC).", "r²SCAN relaxation (18 atoms, 5×5×5 k-mesh, spin-polarised, 4 steps): 17 min on 32 vCPUs (AMD EPYC).", "r²SCAN single point, with its SCF unconverged (18 atoms, 180 k-points, spin-polarised, light settings): 6.7 min on 16 vCPUs (AMD EPYC).", "r²SCAN relaxation, with its SCF unconverged (18 atoms, 5×5×5 k-mesh, spin-polarised): 4.9 min on 16 vCPUs (AMD EPYC).", "r²SCAN single point with band energies (9 atoms, 588 k-points, bands at 120 k-points, spin-polarised): 1.9 min on 16 vCPUs (AMD EPYC).", "Together these used 56 vCPU-hours."]}}